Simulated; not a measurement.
{"formula": "RhPt", "space_group": "R-3m", "property": "electric field gradients and quadrupole couplings", "method": {"name": "r²SCAN", "program": "dft", "known_error": "These runs use's own PAW data, which differ from the ground state's."}, "notes": ["The gradients are for atoms at rest. Vzz is the tensor's principal value of largest size.", "Spin–orbit coupling is left out, which can move the gradients at and beside Pt. In our tests it moved some heavy elements' by next to nothing, and Bi's in Bi₂Se₃ by over half.", "We haven't compared a gradient at Pt with measurement, so the known error doesn't cover it."], "caution": "Some of these results are doubtful; see the notes after them.", "structure": {"cell": {"a": 2.735, "c": 26.922}, "sites": [["Rh", "6c", 0, 0, 0.1276], ["Pt", "6c", 0, 0, 0.3772]], "relaxed_in": "r²SCAN", "starting_structure": "a calculated one from the Alexandria database"}, "values": {"sites": {"Rh": {"Vzz_1e21_V_per_m2": 1.46, "asymmetry": 0.0}, "Pt": {"Vzz_1e21_V_per_m2": 1.45, "asymmetry": 0.0, "Vzz_axis": "along c"}}}, "ground_state": {"method": "r²SCAN", "program": "dft", "energy_above_hull_meV_per_atom": 20, "magnetic_order": "none"}, "notes_on_the_results": {"notes": ["By Löwdin's projections in the DFT code, Pt's d orbitals hold 8.92 electrons, and dxy + dx²−y² − (dxz + dyz)/2 − dz² is −0.06, with z along the axis of Vzz. These counts move charge from anions to cations, so they compare only between sites with like neighbours, and to about 0.03 electron. A positive imbalance makes Vzz more positive, but uneven p orbitals, which aren't counted, often outweigh it.", "The gradient at Pt is what is left of large parts that cancel.", "At Rh, a coarser mesh of k-points may change the gradient by up to a quarter, or by 0.04 × 10²¹ V/m² where it is small.", "The remaining notes are on the crystal's structure and ground state.", "The crystal lies 20 meV per atom above another structure of this formula, one from Alexandria in space group I4_1/amd."]}, "run_times": {"this_property": ["r²SCAN single point with electric field gradients (4 atoms, 21,296 k-points): 2.6 min on 4 vCPUs (Intel Xeon).", "r²SCAN single point with electric field gradients on a coarser k-mesh as a check (4 atoms, 6,912 k-points): 71 s on 4 vCPUs (Intel Xeon).", "r²SCAN single point (4 atoms, 3,456 k-points): 10 s on 4 vCPUs (AMD EPYC).", "Together these used 16 vCPU-minutes."]}}